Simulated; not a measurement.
{"formula": "(NH3OH)Cl", "space_group": "P2_1/c", "property": "electric field gradients and quadrupole couplings", "method": {"name": "r²SCAN+rVV10", "program": "dft", "known_error": "In our tests on 74 crystals, 83 quadrupole couplings of various elements lay typically 10% from the measured ones, and within 25% four times in five, though small ones can be far off."}, "notes": ["The gradients are for atoms at rest. Vzz is the tensor's principal value of largest size. A coupling is the size of eQVzz/h, for the isotope's tabulated quadrupole moment Q (Stone, IAEA, INDC(NDS)-0833, 2021). A site's number counts its element's sites in the structure's order.", "Our tests had no ²H, and no ¹⁴N in a molecule. Where water or a CH₃, NH₃ or NH₄ group turns, a measured coupling is an average, and can be far smaller.", "The remaining notes are on the crystal's structure and ground state.", "In a crystal of molecules, the gap in r²SCAN+rVV10 was typically 35 to 45% narrower than by G₀W₀ in our tests."], "caution": "Some of these results are doubtful; see the notes after them.", "values": {"sites": {"N": {"Vzz_1e21_V_per_m2": 8.49, "asymmetry": 0.06, "isotope": "14N", "quadrupole_coupling_size_MHz": 4.2, "highest_NQR_line_MHz": 3.21}, "H1": {"Vzz_1e21_V_per_m2": 2.67, "asymmetry": 0.08, "isotope": "2H", "quadrupole_coupling_size_MHz": 0.184, "highest_NQR_line_MHz": 0.142}, "H2": {"Vzz_1e21_V_per_m2": 2.6, "asymmetry": 0.07, "isotope": "2H", "quadrupole_coupling_size_MHz": 0.18, "highest_NQR_line_MHz": 0.138}, "H3": {"Vzz_1e21_V_per_m2": 2.95, "asymmetry": 0.25, "isotope": "2H", "quadrupole_coupling_size_MHz": 0.204, "highest_NQR_line_MHz": 0.166}, "H4": {"Vzz_1e21_V_per_m2": 2.62, "asymmetry": 0.07, "isotope": "2H", "quadrupole_coupling_size_MHz": 0.181, "highest_NQR_line_MHz": 0.139}, "Cl": {"Vzz_1e21_V_per_m2": -1.71, "asymmetry": 0.97, "isotope": "35Cl", "quadrupole_coupling_size_MHz": 3.37, "highest_NQR_line_MHz": 1.93}, "O": {"Vzz_1e21_V_per_m2": 25.7, "asymmetry": 0.8, "isotope": "17O", "quadrupole_coupling_size_MHz": 15.9, "highest_NQR_line_MHz": 4.36}}}, "structure": {"cell": {"a": 6.815, "b": 5.906, "c": 7.595, "beta": 121.03}, "sites": [["N", "4e", 0.2225, 0.1646, 0.2761], ["H", "4e", 0.0774, 0.1771, 0.131], ["H", "4e", 0.2127, 0.0256, 0.3546], ["H", "4e", 0.2605, 0.0168, 0.8226], ["H", "4e", 0.3701, 0.1526, 0.2689], ["Cl", "4e", 0.261, 0.6895, 0.1076], ["O", "4e", 0.2365, 0.1456, 0.894]], "relaxed_in": "r²SCAN+rVV10", "starting_structure": "a measured one from the Crystallography Open Database"}, "ground_state": {"method": "r²SCAN+rVV10", "program": "dft", "energy_above_hull_meV_per_atom": 230, "magnetic_order": "none"}, "notes_on_the_results": {"notes": ["By Löwdin's projections, Cl's p orbital along the axis of Vzz holds 1.91 electrons, and the two across it 1.87 each on average. These counts move charge from anions to cations, so they compare only between sites with like neighbours, and to about 0.03 electron. In our tests an imbalance of under 0.2 electron followed the gradient poorly.", "Where the asymmetry is near 1, Vzz's sign and axis say little."]}, "run_times": {"this_property": ["r²SCAN+rVV10 single point with electric field gradients (28 atoms, 150 k-points): 9 s on 16 vCPUs (Intel Xeon).", "r²SCAN+rVV10 single point (28 atoms, 150 k-points): 9 s on 16 vCPUs (Intel Xeon).", "Together these used 4.8 vCPU-minutes."]}}